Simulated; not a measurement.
{"formula": "HgCd2Se2S", "space_group": "Cmc2_1", "property": "point defect", "of": {"defect": "F on S's site"}, "method": {"name": "HSE06 supercell at one k-point, with the atoms held where r²SCAN+rVV10 left them after a search in PBEsol, and corrected for its size", "program": "VASP 6.6.1, with our DFT code for the band gap and the permittivities, and pydefect 0.10.1 for the correction", "known_error": "Twenty donors' levels were 0.13 eV from measured ones on average, but the eight deeper than 0.1 eV were 0.3 off and the worst 1.2."}, "notes": ["Charges from +1 to −1 were calculated, in a supercell of 48 atoms whose images lie 10.2 Å apart. There, at one mean-value k-point, away from Γ, VASP relaxed twelve defect structures with PBEsol, and then, with r²SCAN+rVV10, the best at each charge that the defect held. A relaxation stops, often at its first step in the second functional, once it is predicted to gain under 4 meV more in the first or 8 meV in the second, and that gain is counted. One that runs out of steps may have up to 50 meV left. The size correction (after Kumagai and Oba) uses a static permittivity of 11.9 to 12.7 by axis.", "Only the nearest neighbours are listed, so longer bonds may be left out.", "A shallow level's depth isn't the hybrid's own, since the model takes its mass and permittivity from the study in r²SCAN.", "The remaining notes are on the crystal's structure and ground state.", "Without spin–orbit coupling, a narrow gap in r²SCAN+rVV10 of a compound of Sb, Te, Hg or Tl can be too wide as well as too narrow."], "structure": {"cell": {"a": 12.792, "b": 7.381, "c": 6.971}, "sites": [["Hg", "4a", 0, 0.1589, 0], ["Cd", "8b", 0.162, 0.328, 0.4823], ["Se", "8b", 0.166, 0.3331, 0.8616], ["S", "4a", 0, 0.1644, 0.3664]], "relaxed_in": "r²SCAN+rVV10", "starting_structure": "a calculated one from the Alexandria database"}, "values": {"host_band_gap_eV": 1.2, "stable_charges": [1, 0], "transition_levels": [{"charges": "+1/0", "above_valence_band_eV": 1.2, "below_conduction_band_eV": 0.0, "kind": "shallow donor"}]}, "ground_state": {"method": "r²SCAN+rVV10", "program": "our DFT code", "energy_above_hull_meV_per_atom": 29, "magnetic_order": "none"}, "notes_on_the_results": {"notes": ["VASP then ran HSE06 on three of the defect's structures and on the perfect cell, with the atoms held. Those are the states that were stable in r²SCAN or might become so, and the hybrid hasn't tested any other charge. The valence-band top is the perfect cell's highest level, moved by r²SCAN's step from its k-point to the true top, and the gap of 1.2 eV is HSE06's by our DFT code. These values leave out spin–orbit coupling, which narrows the ground state's gap by 0.07 eV.", "As the Fermi level rises through the gap, the defect's charge goes from +1 to 0. (+1/0) is shallow: no deeper state of its electron was found, and a hydrogen-like model with a calculated band mass of 0.095 free-electron masses binds it by under 0.01 eV. No negative state was found to be stable in the gap (though the crossing (+1/−1) lies only 0.26 eV inside the conduction band).", "Counting from the valence-band top, the study from r²SCAN+rVV10's energies, in the same gap, has (+1/−1) at 1.16 eV.", "At a charge of +1, it has 2 Cd at 2.21 Å, where S had 2 Cd at 2.53 Å and 2 Hg at 2.56 Å (of which 2 Hg are now 3.32 to 3.42 Å away), and lies 0.5 Å off the site."]}, "run_times": {"this_property": ["Our DFT code, r²SCAN single point, 2 runs (12 atoms): 11 s (36 k-points) and 65 s (120 k-points) on 4 vCPUs.", "Our DFT code, r²SCAN single point with band energies (12 atoms, 72 k-points, bands at 84 k-points): 24 s on 16 vCPUs (AMD EPYC).", "Our DFT code, r²SCAN single point with band energies, 2 runs (12 atoms, bands at 4 k-points): 29 s (64 k-points) and 42 s (72 k-points) on 4 vCPUs.", "Our DFT code, HSE06 single point (12 atoms, 60 k-points): 2.4 min on 16 vCPUs (AMD EPYC).", "Our DFT code, r²SCAN DFPT Γ-point phonons, permittivity and Born charges with their ground state (12 atoms, 120 k-points, further k-points of its own for the field's response): 3.2 min on 16 vCPUs (AMD EPYC).", "pydefect, finite-size charge corrections, 13 runs: 2 to 3 s each on 4 vCPUs, summing to 27 s.", "Its runs, timed or not, include those on the perfect crystal, and the semilocal search for the defect's structures."]}}